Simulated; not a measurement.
{"formula": "SrAlSiN3", "space_group": "P2_1", "property": "Pockels effect", "method": {"name": "r²SCAN perturbation theory for χ⁽²⁾, the Raman tensors, the Born charges and the vibrations at Γ, in a clamped cell at 0 K and at low optical frequency", "program": "The DFT code, with our own scripts for combining those by Veithen, Gonze and Ghosez's formula", "known_error": "In our tests on ten bulk crystals with gaps over 1.5 eV in r²SCAN, a main entry was typically 16% from the measured one and 0.6 to 1.3 times it, but three or four times off against films of AlN and GaN, and other entries were rougher."}, "notes": ["r is in Voigt's notation, with x along a, y along b and z normal to both. Symmetry gives the entries that aren't listed, and all change sign in the inverted crystal.", "Each largest value is over all polarisations of the light and directions of the field. The field's sense, which isn't given, is the one that makes r positive, and its parts' signs follow that.", "A field E changes the refractive index n by −n³rE/2.", "The electrons' and the ions' parts are given for the six largest entries only.", "The remaining notes are on the crystal's structure and ground state.", "The gap in r²SCAN is typically 20 to 30% too narrow, by our tests."], "structure": {"cell": {"a": 5.692, "b": 5.16, "c": 5.725, "beta": 119.35}, "sites": [["Sr", "2a", 0.1835, 0, 0.1891], ["Al", "2a", 0.4737, 0.982, 0.8266], ["Si", "2a", 0.1708, 0.4875, 0.5277], ["N", "2a", 0.1386, 0.1572, 0.6033], ["N", "2a", 0.2831, 0.5005, 0.2996], ["N", "2a", 0.3825, 0.6331, 0.8354]], "relaxed_in": "r²SCAN", "starting_structure": "a calculated one from the Materials Project"}, "values": {"largest_r_pm_per_V": 1.57, "largest_n3r_pm_per_V": 15.2, "largest_n3r_over_the_permittivity_along_the_field_pm_per_V": 1.37, "of_the_largest_r": {"light_polarised": "along b", "field": "along b", "electrons_part_pm_per_V": 0.88, "ions_part_pm_per_V": 0.69, "clamped_permittivity_along_the_field": 11.1, "vibrations_that_give_most": [{"frequency_cm-1": 177, "part_pm_per_V": 0.71, "kinetic_energy": "52% on Sr, 21% on N, 13% on Si and 13% on Al"}, {"frequency_cm-1": 422, "part_pm_per_V": 0.16, "kinetic_energy": "50% on N, 32% on Al and 17% on Si"}]}, "r_pm_per_V": {"r22": 1.57, "r61": -0.43, "r41": 0.26, "r63": 0.25, "r52": 0.21, "r32": 0.18, "r12": -0.13, "r43": 0.01}, "electrons_parts_pm_per_V": {"r22": 0.88, "r61": -0.38, "r41": -0.03, "r63": -0.03, "r52": -0.04, "r32": -0.29}, "ions_parts_pm_per_V": {"r22": 0.69, "r61": -0.05, "r41": 0.29, "r63": 0.27, "r52": 0.24, "r32": 0.48}, "refractive_indices_for_light_polarised": {"at θ = 31° from z and φ = 0° from x": 2.1, "along b": 2.134, "at θ = 59° from z and φ = 180° from x": 2.169}}, "ground_state": {"method": "r²SCAN", "program": "dft", "energy_above_hull_meV_per_atom": 6, "magnetic_order": "none"}, "notes_on_the_results": {"notes": ["The electrons' response keeps r²SCAN's own gap, which is about 3.9 eV on its k-mesh, though a mesh can miss the band edges. The cell is clamped, as above its acoustic resonances, so the part that a piezoelectric strain adds is left out.", "The product n³r is largest for about the same light and field as r.", "The ratio of n³r to the clamped permittivity along the field is largest for about the same light and field as r."]}, "run_times": {"this_property": ["r²SCAN DFPT Raman tensors and χ⁽²⁾ with their ground state (12 atoms, 3×3×3 k-mesh, 4×4×4 k-mesh for the density and further k-points of its own for the field's response): 99 s on 16 vCPUs (Intel Xeon).", "r²SCAN DFPT Γ-point phonons, permittivity and Born charges with their ground state (12 atoms, 64 k-points, further k-points of its own for the field's response): 1.8 min on 4 vCPUs (Intel Xeon Platinum 8175M).", "Together these used 33 vCPU-minutes."]}}